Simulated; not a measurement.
{"formula": "BaRh", "space_group": "R-3m", "property": "one free layer's structure and bands, and the energy to peel it off the crystal", "method": {"name": "r²SCAN+rVV10", "program": "dft", "known_error": "Layers with moments or a Hubbard U are all but untested against measurement, and in our tests of r²SCAN+rVV10 on others its exfoliation energies lay within the wide scatter of measurements for three crystals and 35% under the one measurement for a fourth, and of gapless layers only graphene has been compared, whose work function it put 0.3 eV too low."}, "notes": ["Those differ slightly, which adds to the error of any difference between the runs, and can by itself fail a check.", "The layer's values leave out spin–orbit coupling.", "The free layer keeps the order of spins that it has within the crystal, and no other was tried.", "r²SCAN can give a metal moments that the real one lacks, so the layer's may be false, and so may the bands that it has with them.", "The layer was relaxed with about 14 Å of vacuum between its images, keeping its symmetry, and wasn't tested for distortions or unstable vibrations. Its cell is converged to about 0.3% by its stress, with any steps made between relaxations in fixed cells.", "The space group and the ground state are the bulk crystal's, as are the sizes of the errors in the later notes, though their warnings about the method hold for the layer too.", "The remaining notes are on the crystal's structure and ground state.", "r²SCAN+rVV10 can give a metal moments that are too large, or that the real one lacks, and can choose the wrong order."], "caution": "Some of these results are doubtful; see the notes after them.", "structure": {"free_layer": {"layer_group_in_its_standard_setting": "p6/mmm", "cell": {"a": 4.435, "b": 4.435, "gamma": 120.0}, "columns": ["element", "x", "y", "height_Å", "moment_within_its_sphere_μB"], "atoms": [["Ba", 0.0, 0.0, -1.967, -0.01], ["Ba", 0.0, 0.0, 1.967, -0.01], ["Rh", 0.3333, 0.6667, 0.0, 0.29], ["Rh", 0.6667, 0.3333, 0.0, 0.29]], "relaxed_in": "r²SCAN+rVV10"}, "bulk_crystal": {"cell": {"a": 4.386, "c": 25.394}, "sites": [["Ba", "6c", 0, 0, 0.0817], ["Rh", "6c", 0, 0, 0.3332]], "relaxed_in": "r²SCAN+rVV10", "starting_structure": "a calculated one from the Alexandria database"}}, "values": {"exfoliation_energy_meV_per_Å2": 28.5, "exfoliation_energy_meV_per_atom": 119, "layer_band_gap_eV": 0.0, "layer_states_at_fermi_level_per_eV_per_atom": 1.03, "layer_work_function_eV": 2.29, "layer_magnetic_order": "ferromagnetic", "layer_net_moment_μB_per_formula_unit": 0.33, "layer_thickness_between_outermost_nuclei_Å": 3.93, "layer_strain_when_freed_percent": 1.1, "layer_spacing_in_the_crystal_Å": 8.46, "shortest_contact_between_layers_Å": 5.0}, "ground_state": {"method": "r²SCAN+rVV10", "program": "dft", "energy_above_hull_meV_per_atom": 11, "magnetic_order": "ferromagnetic"}, "notes_on_the_results": {"notes": ["The shortest contact between the crystal's layers is Ba–Ba, which may be partly a chemical bond, unlike those in the van der Waals crystals of our tests.", "The remaining notes are on the crystal's structure and ground state.", "The ground state leaves out spin–orbit coupling, which is strong on Rh, and can change or remove the moments, and with them the order and any gap."]}, "run_times": {"this_property": ["r²SCAN+rVV10 single point, 2 runs (4 atoms, 1,352 k-points, spin-polarised): 33 to 59 s each on 16 vCPUs (AMD EPYC).", "r²SCAN+rVV10 single point, 3 runs (4 atoms, 169 k-points, spin-polarised, cell with vacuum): 49 to 57 s each on 4 vCPUs (AMD EPYC), summing to 2.7 min.", "r²SCAN+rVV10 relaxation in a fixed cell, 3 runs (4 atoms, 169 k-points, spin-polarised, cell with vacuum): from 43 s (4 steps) to 53 s (3 steps) on 16 vCPUs (AMD EPYC), summing to 2.4 min.", "r²SCAN+rVV10 single point with band energies (4 atoms, 169 k-points, bands at 90 k-points, spin-polarised, cell with vacuum): 26 s on 16 vCPUs (AMD EPYC).", "Together these used 80 vCPU-minutes."]}}